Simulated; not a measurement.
{"formula": "La3Cu2Zn4", "space_group": "C2/m", "property": "relaxed structure and formation energy", "method": {"name": "r²SCAN", "program": "dft", "known_error": "On alloys and other crystals with few anions or none in our tests, it missed measured formation enthalpies by 0.05 eV per atom and volumes by 1.5% on average. Its competing phases and elements may have used any of our builds. Put on one zero, their energies agreed within 0.13 meV per atom in nine of ten, but about one magnetic run in fifty ended in another state."}, "notes": ["DFT took every step of the relaxation. No distortion of lower symmetry was looked for, except any that an order of spins or orbitals brings, so the crystal may be unstable against one.", "The hull is built from a list of measured and predicted phases of these elements, in the same method. Most of those were relaxed by a learned potential and then loosely by DFT, which in a few left the potential's cell as it was.", "In our tests the cohesive energies of 22 transition metals missed by 0.4 eV per atom on average, and a compound carries its elements' errors in proportion.", "The states at the Fermi level are averaged over about 0.1 eV.", "A label such as La1 counts that element's sites, in the structure's order.", "The formation energy is relative to double hcp La, fcc Cu and hcp Zn.", "Our list of phases has no other structure of this formula, so none was compared."], "caution": "Some of these results are doubtful; see the notes after them.", "structure": {"cell": {"a": 10.012, "b": 4.556, "c": 8.84, "beta": 102.98}, "sites": [["La", "2a", 0, 0, 0], ["La", "4i", 0.384, 0, 0.3075], ["Cu", "4i", 0.3213, 0, 0.6658], ["Zn", "4i", 0.1133, 0, 0.4275], ["Zn", "4i", 0.2819, 0, 0.93]], "relaxed_in": "r²SCAN", "before_relaxation": {"source": "a calculated one from the Alexandria database", "space_group": "C2/m", "cell": {"a": 10.089, "b": 4.589, "c": 8.936, "beta": 104.08}, "sites": [["La", "2a", 0, 0, 0], ["La", "4i", 0.378, 0, 0.308], ["Cu", "4i", 0.3255, 0, 0.6671], ["Zn", "4i", 0.1083, 0, 0.4266], ["Zn", "4i", 0.2813, 0, 0.9303]]}}, "values": {"formation_energy_eV_per_atom": -0.297, "energy_above_hull_meV_per_atom": 35, "cohesive_energy_eV_per_atom": 3.13, "band_gap_eV": 0.0, "states_at_fermi_level_per_eV_per_atom": 0.62, "unenhanced_sommerfeld_coefficient_mJ_per_K2_per_mol_of_atoms": 1.45, "density_g_per_cm3": 6.81, "volume_Å3_per_atom": 21.83, "magnetic_order": "none", "dimensions_of_bonding": 3, "is_polar": false, "nearest_neighbours_Å": {"Cu–Zn": 2.45, "La–Cu": 2.91, "La–Zn": 3.02}, "neighbours": {"La1": "8 Zn (2 at 3.02, 4 at 3.12 and 2 at 3.69 Å), 4 Cu at 3.84 Å and 4 La at 3.92 Å", "La2": "4 Cu (1 at 2.91, 2 at 3.11 and 1 at 3.36 Å), 8 Zn at 3.12 to 3.28 Å and 3 La (1 at 3.67 and 2 at 3.92 Å)", "Cu": "4 Zn (1 at 2.45, 2 at 2.56 and 1 at 2.61 Å) and 4 La (1 at 2.91, 2 at 3.11 and 1 at 3.36 Å)", "Zn1": "3 Cu (2 at 2.56 and 1 at 2.61 Å), 1 Zn at 2.85 Å and 6 La (5 at 3.12 to 3.26 and 1 at 3.69 Å) [2 more Zn at 3.57 Å]", "Zn2": "1 Cu at 2.45 Å, 2 Zn at 2.74 Å and 6 La at 3.02 to 3.28 Å"}, "shortest_distances_of_other_pairs_Å": {"Cu–Cu": 3.73}, "lowest_mixture_of_other_formulas": [{"formula": "LaZn2", "space_group": "Imma", "share_of_atoms": 0.667, "formation_energy_eV_per_atom": -0.4, "structure_is_from": "the Materials Project"}, {"formula": "LaCu2", "space_group": "P6/mmm", "share_of_atoms": 0.333, "formation_energy_eV_per_atom": -0.195, "structure_is_from": "the Materials Project"}], "energy_above_that_mixture_meV_per_atom": 35, "lower_form_from_a_second_start": {"space_group": "C2/m", "cell": {"a": 10.868, "b": 4.509, "c": 8.647, "beta": 111.72}, "sites": [["La", "2a", 0, 0, 0], ["La", "4i", 0.3287, 0, 0.3423], ["Cu", "4i", 0.3964, 0, 0.7287], ["Zn", "4i", 0.0444, 0, 0.3761], ["Zn", "4i", 0.2757, 0, 0.9396]]}}, "notes_on_the_results": {"notes": ["Started from a learned potential's guess instead, DFT relaxes the crystal into another form, with space group C2/m and 21.87 Å³ per atom, which is 8 meV per atom lower, and which the energy above the hull doesn't count.", "Neighbours in that form: La1 has 8 Zn (2 at 3.11, 4 at 3.22 and 2 at 3.23 Å), 4 Cu at 3.15 Å and 2 La at 3.70 Å. La2 has 4 Cu (1 at 3.14, 2 at 3.21 and 1 at 3.26 Å), 8 Zn at 3.19 to 3.31 Å and 2 La at 3.70 and 3.71 Å. Cu has 3 Zn (2 at 2.60 and 1 at 2.61 Å) and 6 La at 3.14 to 3.26 Å. Zn1 has 2 Cu at 2.60 Å, 1 Zn at 2.66 Å and 6 La at 3.11 to 3.23 Å. Zn2 has 1 Cu at 2.61 Å, 2 Zn at 2.63 Å and 6 La at 3.20 to 3.31 Å.", "The other values and the later notes are of the crystal, and not of that form.", "No lower state came from starting with parallel spins."]}, "run_times": {"relaxation_and_ground_state": ["The learned potential PET-MAD, first guess at the structure, which DFT may not use (9 atoms): 10 s on 4 vCPUs (AMD EPYC).", "r²SCAN single point, 5 runs (9 atoms): from 19 s (180 k-points, light settings) to 42 s (50 k-points, spin-polarised) on 4 vCPUs (Intel Xeon), summing to 2.2 min.", "r²SCAN single point, 12 runs: from 9 s (9 atoms, 192 k-points, spin-polarised, light settings) to 62 s (18 atoms, 96 k-points, spin-polarised, light settings) on 16 vCPUs, summing to 5.1 min.", "r²SCAN relaxation, 4 runs (9 atoms): from 12 s (200 k-points, 5 steps) to 58 s (240 k-points, spin-polarised, 6 steps) on 16 vCPUs, summing to 2.4 min.", "r²SCAN relaxation (9 atoms, 72 k-points, 4 steps): 24 s on 4 vCPUs (Intel Xeon).", "r²SCAN single point with band energies (9 atoms, 240 k-points, bands at 314 k-points): 53 s on 16 vCPUs (Intel Xeon).", "Together these used 2.4 vCPU-hours."]}}